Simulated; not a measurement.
{"formula": "Sr3BiMnO6", "space_group": "P2_1/c", "property": "Bader charges", "method": {"name": "r²SCAN+U (U = 1.7 eV on Mn), with Bader's analysis of the density", "program": "our DFT code", "known_error": "In our tests on over 100 crystals, our DFT code's and VASP's mean charges of an element differed by 0.01 e in the median, and by about 0.3 e at most, in perchlorates, where our DFT code's match a calculation with all the electrons."}, "notes": ["Sites are numbered by element in the order of the structure's list, and are given only where an element's atoms differ by 0.05 e or more.", "A Bader charge is not an oxidation state: in a salt it's usually smaller, and in an alloy it also counts how the atoms share the space.", "Our own script averages the atoms' charges, and gives any maximum of the density on a bond between two like atoms of a non-metal or metalloid to those atoms.", "The values leave out spin–orbit coupling.", "The remaining notes are on the crystal's structure and ground state.", "In our tests on oxides, the gap in r²SCAN with a U missed measured ones by 0.5 eV on average, and was about as often too wide as too narrow.", "r²SCAN+U can choose the wrong magnetic order, or give one to a crystal that really has none."], "values": {"mean_charges_e": {"Sr": 1.59, "Bi": 1.65, "Mn": 1.79, "O": -1.37}, "charges_of_unlike_sites_e": {"O1": -1.35, "O2": -1.36, "O3": -1.48, "O4": -1.32, "O5": -1.32, "O6": -1.38}, "mean_basin_volumes_Å3": {"Sr": 16.6, "Bi": 22.3, "Mn": 7.8, "O": 14.7}}, "structure": {"cell": {"a": 5.282, "b": 24.058, "c": 7.469, "beta": 134.74}, "sites": [["Sr", "4e", 0.2527, 0.0569, 0.2615], ["Sr", "4e", 0.2357, 0.6715, 0.2286], ["Sr", "4e", 0.2386, 0.6723, 0.7301], ["Bi", "4e", 0.2555, 0.0589, 0.7454], ["Mn", "4e", 0.2631, 0.2447, 0.2694], ["O", "4e", 0.1586, 0.5621, 0.1502], ["O", "4e", 0.2752, 0.1455, 0.7789], ["O", "4e", 0.2592, 0.1542, 0.2638], ["O", "4e", 0.2632, 0.2493, 0.5196], ["O", "4e", 0.2365, 0.7507, 0.4802], ["O", "4e", 0.3288, 0.5525, 0.7417]], "relaxed_in": "r²SCAN+U (U = 1.7 eV on Mn)", "starting_structure": "a calculated one from the Materials Project"}, "ground_state": {"method": "r²SCAN+U", "program": "our DFT code", "energy_above_hull_meV_per_atom": 0, "magnetic_order": "antiferromagnetic"}, "run_times": {"this_property": ["Our DFT code, r²SCAN+U single point with Bader charges (44 atoms, 60 k-points, spin-polarised): 7.2 min on 16 vCPUs (Intel Xeon)."]}}